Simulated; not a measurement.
{"formula": "Ba4FeIr2O10", "space_group": "Cmc2_1", "property": "relaxed structure and formation energy", "method": {"name": "r²SCAN+U (U = 2.5 eV on Fe)", "program": "our DFT code", "known_error": "On oxides and halides with a U in our tests, it missed measured formation enthalpies by 0.03 eV per atom and volumes by 1% on average. Its competing phases and elements may have used any of our builds. Put on one zero, their energies agreed within 0.13 meV per atom in nine of ten, but about one magnetic run in fifty ended in another state."}, "notes": ["A learned potential took the relaxation's first steps, and DFT finished it. No distortion of lower symmetry was looked for, except any that an order of spins or orbitals brings, so the crystal may be unstable against one.", "The values with spin–orbit coupling rest on a further run, with no atom moved and the spins started along c. All the others leave it out. In our tests on six compounds, our DFT code and VASP differed by 0.01 eV per atom on average in the coupling's effect on the formation energy.", "The hull is built from a list of measured and predicted phases of these elements, in the same method. Most of those were relaxed by a learned potential and then loosely by DFT, which in a few left the potential's cell as it was.", "The energies of the metals with a U, and of O₂, F₂ and Cl₂, each have a shift that is fitted to measured formation enthalpies.", "A label such as Ba1 counts that element's sites, in the structure's order.", "The formation energy is relative to bcc Ba, Fe's fitted energy, fcc Ir and O₂'s fitted energy.", "Our list of phases has no other structure of this formula, so none was compared.", "r²SCAN+U can choose the wrong magnetic order, or give one to a crystal that really has none."], "caution": "Some of these results are doubtful; see the notes after them.", "structure": {"cell": {"a": 5.795, "b": 13.365, "c": 13.094}, "sites": [["Ba", "4a", 0, 0.0067, 0], ["Ba", "4a", 0, 0.2133, 0.2405], ["Ba", "4a", 0, 0.2833, 0.522], ["Ba", "4a", 0, 0.4878, 0.7678], ["Fe", "4a", 0, 0.3892, 0.0393], ["Ir", "4a", 0, 0.1292, 0.7371], ["Ir", "4a", 0, 0.2465, 0.8853], ["O", "4a", 0, 0.0157, 0.2292], ["O", "4a", 0, 0.2091, 0.0309], ["O", "4a", 0, 0.2852, 0.734], ["O", "4a", 0, 0.4731, 0.5476], ["O", "8b", 0.2228, 0.3547, 0.9174], ["O", "8b", 0.2318, 0.1356, 0.8522], ["O", "8b", 0.243, 0.1342, 0.6341]], "relaxed_in": "r²SCAN+U (U = 2.5 eV on Fe)", "before_relaxation": {"source": "a guess, made by putting other elements into another crystal's structure, and relaxing or resizing it with learned potentials", "space_group": "Cmc2_1", "cell": {"a": 5.797, "b": 13.319, "c": 13.121}, "sites": [["Ba", "4a", 0, 0.0029, 0], ["Ba", "4a", 0, 0.2115, 0.2439], ["Ba", "4a", 0, 0.2845, 0.5256], ["Ba", "4a", 0, 0.4898, 0.7721], ["Fe", "4a", 0, 0.3875, 0.043], ["Ir", "4a", 0, 0.1311, 0.7409], ["Ir", "4a", 0, 0.2461, 0.8904], ["O", "4a", 0, 0.0138, 0.2357], ["O", "4a", 0, 0.203, 0.0349], ["O", "4a", 0, 0.2882, 0.7381], ["O", "4a", 0, 0.4761, 0.5507], ["O", "8b", 0.2225, 0.3552, 0.9239], ["O", "8b", 0.2395, 0.1368, 0.8555], ["O", "8b", 0.246, 0.1363, 0.6372]]}}, "values": {"formation_energy_eV_per_atom": -2.177, "energy_above_hull_meV_per_atom": 0, "band_gap_eV": 0.0, "states_at_fermi_level_per_eV_per_atom": 0.23, "unenhanced_sommerfeld_coefficient_mJ_per_K2_per_mol_of_atoms": 0.54, "density_g_per_cm3": 7.53, "volume_Å3_per_atom": 14.91, "magnetic_order": "ferromagnetic", "kind_of_order_is_decided_in_this_method": false, "net_moment_μB_per_formula_unit": 6.0, "formation_energy_with_spin_orbit_eV_per_atom": -2.188, "band_gap_with_spin_orbit_eV": 0.0, "states_at_fermi_level_with_spin_orbit_per_eV_per_atom": 0.37, "dimensions_of_bonding": 3, "is_polar": true, "nearest_neighbours_Å": {"Fe–O": 1.84, "Ir–O": 1.94, "Ba–O": 2.56}, "neighbours": {"Ba1 and Ba4": "10 O at 2.73 to 3.02 Å [more O from 3.56 Å]", "Ba2": "10 O at 2.64 to 2.96 Å", "Ba3": "10 O at 2.56 to 2.92 Å", "Fe": "6 O (5 at 1.84 to 2.10 and 1 at 2.41 Å) [FeO₆ octahedron, uneven bonds, angles 75 to 105°]", "Ir1 and Ir2": "6 O at 1.94 to 2.09 Å and 1 Ir at 2.49 Å [IrO₆ octahedron, angles 81 to 98°]", "O1": "1 Ir at 1.94 Å and 4 Ba (1 at 2.64, 2 at 2.94 and 1 at 3.00 Å)", "O2": "1 Ir at 1.97 Å, 1 Fe at 2.41 Å (Ir–O–Fe 78°) and 4 Ba (1 at 2.73, 1 at 2.74 and 2 at 2.90 Å)", "O3 and O6": "2 Ir at 2.02 to 2.09 Å (74 to 76° apart) and 4 Ba at 2.74 to 2.94 Å", "O4": "1 Fe at 1.84 Å and 4 Ba (1 at 2.56, 1 at 2.89 and 2 at 2.98 Å)", "O5 and O7": "1 Ir at 1.95 to 1.98 Å, 1 Fe at 1.96 to 2.10 Å (Ir–O–Fe 85 to 168°) and 4 Ba at 2.80 to 3.02 Å"}, "shortest_distances_of_other_pairs_Å": {"Fe–Ir": 2.78, "Ba–Fe": 3.34, "Ba–Ir": 3.43, "Ba–Ba": 3.8}, "lowest_mixture_of_other_formulas": [{"formula": "Ba2FeIrO6", "space_group": "P-3m1", "share_of_atoms": 0.392, "formation_energy_eV_per_atom": -2.139, "structure_is_by_analogy": true}, {"formula": "Ba5Ir2O9", "space_group": "P321", "share_of_atoms": 0.314, "formation_energy_eV_per_atom": -2.313, "structure_is_by_analogy": true}, {"formula": "Ba3FeIr2O9", "space_group": "P6_3/mmc", "share_of_atoms": 0.294, "formation_energy_eV_per_atom": -2.073, "structure_is_by_analogy": true}], "energy_above_that_mixture_meV_per_atom": -2}, "notes_on_the_results": {"notes": ["The states at the Fermi level are averaged over about 0.1 eV. Its bands overlap so little that this average may be what gives it most of them, so they and the Sommerfeld coefficient are only rough.", "Through its 10 O, each Ba shares faces with 5 to 6 Ba, 1 to 2 Fe and 2 to 4 Ir, edges with 2 to 4 Ba, 0 to 1 Fe and 0 to 1 Ir, and corners with 6 Ba, 0 to 2 Fe and 2 to 3 Ir. Through its 6 O, Fe shares faces with 6 Ba and 1 Ir, an edge with 1 Ba, and corners with 4 Ba and 2 Ir. Through its 6 O, Ir1 shares faces with 6 Ba and 1 Ir, an edge with 1 Ba, and corners with 4 Ba and 2 Fe. Through its 6 O, Ir2 shares faces with 6 Ba, 1 Fe and 1 Ir, and corners with 6 Ba.", "The relaxed crystal is itself among the listed phases, one built by analogy with a form of Ba₄AlIr₂O₁₀.", "The magnetic order is undecided, since the lowest states are too close to rank with confidence.", "Occupations of the d shells' natural orbitals, out of 1 for each spin, with U = 2.5 eV on Fe: Fe, majority 1.00 × 3, 0.99 × 2 and minority 0.28, 0.22, 0.15, 0.14, 0.13.", "The electrons with a U may settle in several states, and this is the lowest that a search found in this cell.", "It has no gap, as the valence and conduction bands overlap, by at least 0.03 eV.", "With spin–orbit coupling it has no gap, as the valence and conduction bands, of both spins together, touch. Without it there is none, as they overlap by at least 0.03 eV.", "The crystal comes out as a metal with its U, which suits insulators: a U favours moments, and an order of charges or orbitals that would open a gap can be missed."]}, "run_times": {"relaxation_and_ground_state": ["The learned potential PET-OMat, first guess at the structure, which DFT may not use (34 atoms): 12 s on 4 vCPUs (Intel Xeon).", "Our DFT code, r²SCAN+U single point, 4 runs (34 atoms, spin-polarised): from 29 s (12 k-points, light settings) to 64 s (16 k-points) on 4 vCPUs (AMD EPYC), summing to 3.1 min.", "Our DFT code, r²SCAN+U single point, 23 runs: from 23 s (34 atoms, 81 k-points, light settings) to 9.8 min (136 atoms, 48 k-points, spin-polarised) on 16 vCPUs (AMD EPYC), summing to 33 min.", "Our DFT code, r²SCAN+U search for the lowest filling of the orbitals, 2 runs (34 atoms, 12 k-points, spin-polarised, light settings): 86 s to 15 min each on 4 vCPUs (AMD EPYC).", "Our DFT code, r²SCAN+U relaxation, 3 runs (spin-polarised): from 1.7 min (34 atoms, 80 k-points, 6 steps) to 8.2 min (136 atoms, 24 k-points, 10 steps) on 16 vCPUs (AMD EPYC), summing to 12 min.", "Our DFT code, r²SCAN+U single point with band energies, 4 runs (34 atoms, 192 k-points, spin-polarised): from 97 s (bands at 4 k-points) to 3.5 min (bands at 99 k-points) on 16 vCPUs (AMD EPYC), summing to 9.3 min.", "Our DFT code, r²SCAN+U single point with density of states (34 atoms, 75 k-points, 600-point k-mesh for the density of states, spin-polarised): 2.7 min on 16 vCPUs (AMD EPYC).", "Our DFT code, r²SCAN+U+SOC single point with density of states (34 atoms, 75 k-points, 600-point k-mesh for the density of states): 36 min on 16 vCPUs (AMD EPYC).", "Our DFT code, r²SCAN+U+SOC single point with band energies (34 atoms, 75 k-points, bands at 17 k-points): 88 s on 16 vCPUs (AMD EPYC).", "Together these used 26 vCPU-hours."]}}